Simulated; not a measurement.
{"formula": "MgSiAsP", "space_group": "Cc", "property": "electric field gradients and quadrupole couplings", "method": {"name": "r²SCAN", "program": "dft", "known_error": "In our tests on 74 crystals, 83 quadrupole couplings of various elements lay typically 10% from the measured ones, and within 25% four times in five, though small ones can be far off."}, "notes": ["The gradients are for atoms at rest. Vzz is the tensor's principal value of largest size. A coupling is the size of eQVzz/h, for the isotope's tabulated quadrupole moment Q (Stone, IAEA, INDC(NDS)-0833, 2021).", "The remaining notes are on the crystal's structure and ground state.", "The gap in r²SCAN is typically 20 to 30% too narrow, by our tests."], "caution": "Some of these results are doubtful; see the notes after them.", "structure": {"cell": {"a": 8.232, "b": 8.231, "c": 6.595, "beta": 127.79}, "sites": [["Mg", "4a", 0, 0.1316, 0], ["Si", "4a", 0.0119, 0.3803, 0.4997], ["As", "4a", 0.152, 0.1431, 0.7497], ["P", "4a", 0.1127, 0.3967, 0.2502]], "relaxed_in": "r²SCAN", "starting_structure": "a calculated one from the Open Quantum Materials Database"}, "values": {"sites": {"Mg": {"Vzz_1e21_V_per_m2": 1.31, "asymmetry": 0.07, "isotope": "25Mg", "quadrupole_coupling_size_MHz": 6.29, "highest_NQR_line_MHz": 1.89}, "Si": {"Vzz_1e21_V_per_m2": 0.47, "asymmetry": 0.49}, "As": {"Vzz_1e21_V_per_m2": -17.4, "asymmetry": 0.83, "Vzz_axis": "at 86° to its shortest bond (to Si)", "isotope": "75As", "quadrupole_coupling_size_MHz": 131, "highest_NQR_line_MHz": 72.6}, "P": {"Vzz_1e21_V_per_m2": -6.63, "asymmetry": 0.94}}}, "ground_state": {"method": "r²SCAN", "program": "dft", "energy_above_hull_meV_per_atom": 2, "magnetic_order": "none"}, "notes_on_the_results": {"notes": ["By Löwdin's projections, As's p orbital along the axis of Vzz holds 1.68 electrons, and the two across it 1.24 each on average. These counts move charge from anions to cations, so they compare only between sites with like neighbours, and to about 0.03 electron. They can explain a change of tens of percent in a gradient, but no smaller one.", "Where the asymmetry is near 1, Vzz's sign and axis say little."]}, "run_times": {"this_property": ["r²SCAN single point with electric field gradients (8 atoms, 245 k-points): 8 s on 4 vCPUs (AMD EPYC).", "r²SCAN single point (8 atoms, 245 k-points): 11 s on 4 vCPUs (AMD EPYC).", "Together these used 76 vCPU-seconds."]}}